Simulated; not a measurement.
{"formula": "Sc5ZrPt6", "space_group": "Immm", "property": "optical response and colour of a metal", "method": {"name": "r²SCAN", "program": "dft", "known_error": "In our tests on 21 metals, its reflectance near 633 nm missed the measured one by 4 percentage points in the median, but by 19 to 28 in copper, TiN and AuAl₂, and in an earlier test by 38 in VN."}, "notes": ["The spectrum is that of independent particles, without local fields or spin–orbit coupling. The free electrons' damping isn't calculated, but taken as 0.1 eV. The transitions between bands are smeared by 0.1 eV, and their lifetimes, which would smooth peaks and dips, are left out.", "A reflectance is a flat surface's at normal incidence, and the colour is that of its mirror reflection in daylight. They and ε are means over polarisations. The film is free-standing and has that mean ε, and the sunlight is AM1.5G. The sphere is far smaller than the wavelength, and a value for a range is a mean over photon energy. The dip is the lowest clear local minimum from 390 to 750 nm, and its place is only rough.", "The lowest plasmon is taken as the first energy at which ε₁ rises through zero with an ε₂ under 2, or under 5 if that zero is sharp. The strongest peak of energy loss can lie far higher."], "structure": {"cell": {"a": 4.656, "b": 6.626, "c": 13.965}, "sites": [["Sc", "2a", 0, 0, 0], ["Sc", "4i", 0, 0, 0.3298], ["Sc", "4j", 0.5, 0, 0.166], ["Zr", "2d", 0.5, 0, 0.5], ["Pt", "4h", 0, 0.242, 0.5], ["Pt", "8l", 0, 0.2514, 0.1642]], "relaxed_in": "r²SCAN", "starting_structure": "a calculated one from the Alexandria database"}, "values": {"unscreened_plasma_energy_of_free_electrons_eV": 6.09, "least_unscreened_plasma_energy_over_polarisations_eV": 5.67, "polarisation_of_plasmon_and_onset": "along b", "lowest_plasmon_eV": 2.58, "interband_onset_eV": null, "width_of_clear_window_above_plasmon_eV": 0.0, "reflectance_percent": {"450 nm": 14, "550 nm": 54, "633 nm": 60, "650 nm": 61}, "permittivity_at_633_nm": {"ε1": -6.2, "ε2": 7.9}, "dip_in_reflectance": {"wavelength_nm": 450, "reflectance_percent": 14}, "interband_ε2": {"0.5 eV": 27, "0.75 eV": 10, "1 eV": 8.5, "1.25 eV": 11, "1.5 eV": 9.4, "2 eV": 7.3, "3 eV": 3.0, "5 eV": 19}, "plasmonic_quality_−ε1/ε2_at_633_nm": 0.78, "colour_CIELAB": {"L*": 77, "a*": -6, "b*": 46, "C*": 47}, "sunlight_absorbed_by_an_opaque_piece_percent": 36, "daylight_through_a_10_nm_film_percent": 55, "width_of_hyperbolic_range_eV": 0.0, "absorption_of_a_small_sphere_in_water_um2_per_um3": {"400 to 700 nm": 30, "700 to 1350 nm": 5.7}, "mean_interband_ε2_from_800_to_2500_nm": 11}, "ground_state": {"method": "r²SCAN", "program": "dft", "energy_above_hull_meV_per_atom": 52, "magnetic_order": "none"}, "notes_on_the_results": {"notes": ["The free electrons' plasma energy is 6.09 eV (6.2 along a, 6.4 along b and 5.7 along c). The plasmon is given for light polarised along b, where the crystal conducts best. With the transitions between bands, the lowest plasmon lies at 2.58 eV, where that polarisation's ε₁ rises through zero and ε₂, with the free electrons' part, is 3.0. With such a loss a zero counts only if its width is under a fifth of its energy, and this one's width is 0.43 eV. By axis, the lowest plasmons are: 2.59 eV along a, 2.58 eV along b and 2.58 eV along c.", "Up to 8 eV, the mean ε₂ of the transitions between bands has local peaks of 12 at 1.2 eV and 22 at 4.8 eV. For light polarised along b, the ε₂ of the transitions between bands is already over 1 at 0.3 eV, the lowest energy that is looked at, so no onset is given. It is over 1 at the plasmon, so no clear window, in which it would stay under 1, opens there.", "At 633 nm, depending on the polarisation, it reflects 61% along a, 59% along b and 60% along c, a contrast of 2 points.", "Between 0.5 and 5 eV, a small sphere of it in water absorbs with its most prominent peak at 2.43 eV, where its cross-section for each volume is 61 μm² per μm³ and ε is −2.2 + 3.8i. The sphere's plasmon needs ε₁ near −3.5 and a small ε₂."]}, "run_times": {"this_property": ["r²SCAN single point with independent-particle optics (12 atoms, 320 k-points, 160-point k-mesh for the optics, 214 bands, k·p interpolation between the k-points): 3.4 min on 4 vCPUs (AMD EPYC)."]}}